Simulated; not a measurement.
{"formula": "La2TeO6", "space_group": "P2_12_12_1", "property": "band gap", "method": {"name": "HSE06, without phonons or spin–orbit coupling, but for the values that name the coupling", "program": "dft"}, "notes": ["HSE06's band edges were sought on its k-mesh, at points where the ground state's bands lie at or near their edges, and where its own levels pointed to a narrower gap. So a place that symmetry doesn't fix is usually taken from those bands, and is only rough.", "The change that spin–orbit coupling makes to the gap is from HSE06 made self-consistent with it.", "Coordinates of k are in the reciprocal axes of the conventional cell."], "caution": "The crystal's structure or ground state is in some doubt; see the notes after the results.", "values": {"band_gap_eV": 5.01, "gap_type": "indirect", "valence_top_at": "near k = (0.28, 0, 0)", "conduction_bottom_at": "Γ", "least_direct_gap_eV": 5.1, "least_direct_gap_at": "Γ", "band_gap_with_spin_orbit_eV": 5.01, "least_direct_gap_with_spin_orbit_eV": 5.09}, "structure": {"cell": {"a": 5.527, "b": 9.481, "c": 10.396}, "sites": [["La", "4a", 0.0266, 0.1049, 0.4555], ["La", "4a", 0.0283, 0.2179, 0.8588], ["Te", "4a", 0.0407, 0.496, 0.3603], ["O", "4a", 0.0671, 0.8535, 0.0202], ["O", "4a", 0.1678, 0.9462, 0.2788], ["O", "4a", 0.176, 0.6341, 0.2472], ["O", "4a", 0.2018, 0.6371, 0.8252], ["O", "4a", 0.2157, 0.1115, 0.064], ["O", "4a", 0.2469, 0.5843, 0.491]], "relaxed_in": "r²SCAN", "starting_structure": "a calculated one from the Materials Project"}, "measured": ["The measured optical gap is about 4.3 eV, at an unstated temperature, from a diffuse-reflectance Tauc plot, on a powder, taken here to be of the form with space group P2_12_12_1 (Orr et al., Inorganic Chemistry, 2022).", "A measured optical gap includes the effect of vibrations, which usually narrow it, by as much as 1 eV in the widest gaps. The exciton's binding lowers it too, and only some calculations include that. It can lie above a calculated one where the gap is indirect or forbidden, or where it is read from a Tauc plot, which depends on the kind of transition that is assumed."], "ground_state": {"method": "r²SCAN", "program": "dft", "energy_above_hull_meV_per_atom": 0, "band_gap_eV": 3.88, "band_gap_with_spin_orbit_eV": 3.88, "magnetic_order": "none"}, "notes_on_the_results": {"notes": ["The remaining notes are on the crystal's structure and ground state.", "Learned potentials relaxed some other structures of this formula and put them higher, and DFT didn't calculate them, so one may still be lower."], "on_the_method": {"known_error": "In our tests on crystals other than halides to which it gave 4 to 6 eV, HSE06 missed 14 measured band gaps by 0.4 eV on average, nearly always too narrow, and 28 edges of absorption by as much, either way."}}, "run_times": {"this_property": ["HSE06 single point with band energies, 2 runs (36 atoms, 12 k-points): 67 s (bands at 1 k-point) and 68 s (bands at 3 k-points) on 16 vCPUs (AMD EPYC).", "HSE06+SOC single point with band energies (36 atoms, 12 k-points, bands at 1 k-point): 19 min on 8 vCPUs (AMD EPYC).", "Together these used 3.1 vCPU-hours."]}}